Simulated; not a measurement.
{"reaction": "PH2(NEtMe) → PH + HNEtMe", "what": "Reductive elimination of H–NEtMe from (ethylmethylamino)phosphine, in the gas", "ligands": {"NEtMe": "ethylmethylamido"}, "about": "Each species is calculated as one uncharged molecule in vacuum, in its lowest form found, whatever its form in a real solid, liquid or vapour. Molecules are chosen to fill series, and some have never been made.", "series": ["Reductive elimination of H–NEtMe from MH2(NEtMe), in the gas", "Reductive elimination of H–X from PH2X, in the gas"], "method": {"program": "The DFT code, in Gaussian basis sets, with all electrons and scalar relativity (X2C).", "structures": "Shapes, conformers and spins were searched with the learned potential OrbMol-v2. The lowest few of each spin were then relaxed in PBE0-D3(BJ), which also gave the harmonic vibrations. That used x2c-TZVPPall on C and H, and the energies' basis on other atoms.", "energies": "Single points on those structures, each with a search for lower electronic states, in x2c-TZVPPall (quadruple zeta from K on) with added diffuse functions, and with no counterpoise correction. Open shells are unrestricted, and so is a singlet where that lowers it. Each species has the spin that is lowest in ωB97M-V, which is the main method. ωB97M(2) is a double hybrid.", "CCSD(T)": "On restricted Hartree–Fock orbitals, in x2c-TZVPPall, plus MP2's change on going to x2c-QZVPPall with added diffuse functions. Hf to Hg instead have cc-pwCVTZ-PP and cc-pwCVQZ-PP, with core potentials. The valence is correlated, with any shells just under it, and the rest is frozen. It isn't extrapolated to a complete basis.", "thermal_terms": "An ideal gas at 1 bar, of rigid rotors with PBE0-D3(BJ)'s unscaled harmonic vibrations. The entropy of modes under about 100 cm⁻¹ is damped by Grimme's formula. Only one conformer counts, so entropies and free energies of floppy molecules are rough. All the methods share these terms, and the spin–orbit shift.", "charges_and_bond_orders": "Intrinsic charges and spin populations come from the DFT code's own form of intrinsic atomic orbitals, and bond orders are Wiberg–Mayer indices in similar orbitals.", "spin_orbit_coupling": "Only degenerate radicals' first-order lowering is counted, from their PBE0 orbitals, or for a free atom from the DFT code's built-in PBE atom."}, "check_against_measurements": "This reaction counts as unchecked, as the check had too few cases like it. On 16 measured enthalpies of reductive elimination (of H2, CH4, SiH4 or a halogen, mostly from groups 13 and 14), ωB97M-V is off by a mean of 11 kJ/mol (3.7%), and passes the marks that were set beforehand.", "check_of_the_search": "Of 139 random reactions that were searched again, with 2.5 times the effort and other random starts, 0 of 263 species and 2 of 32 saddles came out over 4 kJ/mol lower. The largest fall in a barrier was 41 kJ/mol (13%). The reaction enthalpies moved by a mean of 0.1 kJ/mol (0.04%). That leaves out 1 whose repeat hadn't ended.", "products_less_reactants": {"enthalpy_at_298_K_kJ_per_mol": {"ωB97M-V": 215.9, "PBE0-D3(BJ)": 204.6, "r²SCAN-D4": 198.6, "ωB97M(2)": 210.0, "CCSD(T)": 199.9}, "agreement": "The 5 values agree on its sign. They span 17 kJ/mol, or 8% of ωB97M-V's.", "its_parts_kJ_per_mol": {"ωB97M-V electronic energy": 217.8, "spin–orbit shift": 0.0, "PBE0-D3(BJ) zero-point energy": -6.2, "heating to 298 K": 4.2}, "PBE0-D3(BJ)_entropy_at_298_K_J_per_mol_K": 155, "ωB97M-V_Gibbs_energy_at_1_bar_kJ_per_mol": {"298 K": 170, "500 K": 138, "700 K": 107}, "D3(BJ)_dispersion's_part_of_PBE0's_value_kJ_per_mol": 11.3}, "barrier": {"path": "One step, in the reactant's spin, in which a hydrogen moves from the centre to the ligand, which leaves. No other mechanism was searched, and one may be faster. No saddle in the product's spin was searched, nor the crossing to it, so the real rate may be higher or lower by powers of ten.", "search": "It's the lowest found in 24 tries with the learned potential OrbMol-v2, refined in PBE0-D3(BJ). Only the potential's own saddle, which lies close by, was followed downhill to both sides.", "check_against_measurements": "This reaction counts as unchecked, as the check had too few cases like it. A check on 9 measured activation energies (of β-hydride elimination from alkyls of B, Al and Ga, and of the decay of SiH4, Si2H6 and GeH4) missed its marks, as only 5 gave a saddle in PBE0. With ωB97M-V added for such saddles, 9 of the same cases give one, and ωB97M-V is off by a mean of 10 kJ/mol (6.3%), and most on Si2H6, whose saddle lies under its products. Its changes between like molecules are 83% off, and too few are clear for a verdict.", "notes": ["The saddle is a singlet, and leads to products of that spin or to their complex. Reaching the triplet product needs a change of spin, and a saddle in that spin may lie lower.", "In enthalpy the saddle lies below the separate products, so parting those takes more than this barrier."], "from_the_separate_reactants_to_the_saddle_without_tunnelling": {"enthalpy_at_298_K_kJ_per_mol": {"ωB97M-V": 215.1, "PBE0-D3(BJ)": 205.3, "r²SCAN-D4": 199.2, "ωB97M(2)": 214.7, "CCSD(T)": 212.1}, "agreement": "The 5 values agree on its sign. They span 16 kJ/mol, or 7% of ωB97M-V's.", "its_parts_kJ_per_mol": {"ωB97M-V electronic energy": 223.0, "spin–orbit shift": 0.0, "PBE0-D3(BJ) zero-point energy": -7.3, "heating to 298 K": -0.5}, "PBE0-D3(BJ)_entropy_at_298_K_J_per_mol_K": -4, "ωB97M-V_Gibbs_energy_at_1_bar_kJ_per_mol": {"298 K": 216, "500 K": 217, "700 K": 217}, "D3(BJ)_dispersion's_part_of_PBE0's_value_kJ_per_mol": -0.6}, "saddle_in_PBE0-D3(BJ)": {"imaginary_wavenumber_cm⁻¹": 1523, "breaking": [{"bond": "P–H", "length_Å": 1.571, "order": 0.57}, {"bond": "P–N", "length_Å": 1.898, "order": 0.89}], "forming": [{"bond": "N–H", "length_Å": 1.318, "order": 0.36}], "moving_hydrogen's_intrinsic_charge_e": 0.22, "centre's_intrinsic_charge_e": -0.11, "atoms_Å": "P 0.000 0.000 0.000; H -0.114 0.662 1.255; H -1.570 0.036 -0.058; C -0.352 -2.379 2.339; C -1.542 -1.590 1.827; N -1.425 -1.175 0.441; C -1.524 -2.212 -0.556; H -0.262 -3.344 1.839; H -0.454 -2.564 3.409; H 0.574 -1.822 2.177; H -1.679 -0.686 2.426; H -2.463 -2.177 1.919; H -2.451 -2.773 -0.419; H -0.672 -2.903 -0.526; H -1.539 -1.751 -1.547"}}, "rates": {"method": "Transition-state theory for this one path, with no tunnelling or recrossing. It's capped where the step or its reverse would outrun the collisions of hard spheres 5 Å across. No saddle in the product's spin was searched, nor the crossing to it, so the real rate may be higher or lower by powers of ten. It's the forward rate alone, in the high-pressure limit, so a small molecule at a reactor's pressure can be far slower, and a surface far faster. The rates aren't checked against measurements, and an error of 10 kJ/mol changes one 8-fold at 300 °C. The methods share their entropies, whose error can be tenfold too, and isn't in the spread.", "200 °C": {"log10_of_the_rate_per_s": {"ωB97M-V": -10.9, "PBE0-D3(BJ)": -9.8, "r²SCAN-D4": -9.2, "ωB97M(2)": -10.9, "CCSD(T)": -10.6}, "spread_across_methods_in_powers_of_ten": 1.8, "in_ωB97M-V": {"set_by": "the saddle", "ΔH_kJ_per_mol": 215, "log10_of_the_prefactor_of_exp(−ΔH/RT)_per_s": 12.8}}, "300 °C": {"log10_of_the_rate_per_s": {"ωB97M-V": -6.7, "PBE0-D3(BJ)": -5.8, "r²SCAN-D4": -5.2, "ωB97M(2)": -6.7, "CCSD(T)": -6.4}, "spread_across_methods_in_powers_of_ten": 1.5, "in_ωB97M-V": {"set_by": "the saddle", "ΔH_kJ_per_mol": 214, "log10_of_the_prefactor_of_exp(−ΔH/RT)_per_s": 12.8}}, "400 °C": {"log10_of_the_rate_per_s": {"ωB97M-V": -3.7, "PBE0-D3(BJ)": -3.0, "r²SCAN-D4": -2.5, "ωB97M(2)": -3.7, "CCSD(T)": -3.5}, "spread_across_methods_in_powers_of_ten": 1.2, "in_ωB97M-V": {"set_by": "the saddle", "ΔH_kJ_per_mol": 214, "log10_of_the_prefactor_of_exp(−ΔH/RT)_per_s": 12.9}}}, "species": [{"species": "PH2(NEtMe)", "name": "(ethylmethylamino)phosphine", "formula": "C3H10NP", "spin": "singlet", "starts_relaxed": {"by the learned potential": 32, "by DFT, until clearly higher": 3}, "in_PBE0-D3(BJ)": {"bonds_to_the_centre": [{"ligand": "H", "count": 1, "distances_Å": {"P–H": 1.421}, "bond_order": 0.95, "relaxed_force_constant_N_per_m": 321, "ligand's_intrinsic_charge_e": -0.03}, {"ligand": "H", "count": 1, "distances_Å": {"P–H": 1.437}, "bond_order": 0.92, "relaxed_force_constant_N_per_m": 292, "ligand's_intrinsic_charge_e": -0.06}, {"ligand": "NEtMe", "count": 1, "distances_Å": {"P–N": 1.697}, "bond_order": 0.96, "relaxed_force_constant_N_per_m": 374, "ligand's_intrinsic_charge_e": -0.25}], "angles_degrees": {"H–P–H": [92], "H–P–N": [98, 103]}, "centre's_charge_e": {"intrinsic": 0.34, "Bader": 1.74}, "dipole_moment_D": 1.48, "highest_filled_level_eV": -6.51, "orbital_gap_eV": 6.24, "zero_point_energy_kJ_per_mol": 338.1, "entropy_at_298_K_J_per_mol_K": 350, "strongest_harmonic_infrared_bands_[cm⁻¹,km/mol]": [[1048, 61], [2272, 128], [2375, 85], [2987, 59], [3120, 50]], "atoms_Å": "P 0.000 0.000 0.000; H -0.818 0.867 -0.774; H -0.112 0.848 1.154; C 3.271 -0.377 0.929; C 2.601 -0.484 -0.432; N 1.503 0.441 -0.655; C 1.871 1.835 -0.730; H 3.693 0.616 1.093; H 4.085 -1.101 1.013; H 2.558 -0.579 1.732; H 3.341 -0.318 -1.223; H 2.213 -1.496 -0.570; H 2.763 1.948 -1.354; H 2.081 2.284 0.251; H 1.062 2.404 -1.188"}}, {"species": "PH", "name": "phosphorus monohydride", "formula": "HP", "spin": "triplet", "⟨S²⟩_in_ωB97M-V": 2.004, "spins_tried": ["singlet", "triplet"], "starts_relaxed": {"by the learned potential": 18, "by DFT, until clearly higher": 2}, "in_PBE0-D3(BJ)": {"bonds_to_the_centre": [{"ligand": "H", "count": 1, "distances_Å": {"P–H": 1.427}, "bond_order": 1.0, "relaxed_force_constant_N_per_m": 323, "ligand's_intrinsic_charge_e": 0.02}], "centre's_charge_e": {"intrinsic": -0.02, "Bader": 0.52}, "centre's_intrinsic_spin_population": 2.04, "dipole_moment_D": 0.44, "highest_filled_level_eV": -7.4, "orbital_gap_eV": 4.52, "zero_point_energy_kJ_per_mol": 14.2, "entropy_at_298_K_J_per_mol_K": 196, "strongest_harmonic_infrared_bands_[cm⁻¹,km/mol]": [[2372, 63]], "atoms_Å": "P 0.000 0.000 0.000; H -0.622 0.498 1.184"}}, {"species": "HNEtMe", "name": "ethylmethylamine", "formula": "C3H9N", "smiles": "CCNC", "spin": "singlet"}], "run_times": ["search over shapes, conformers and spins, with the learned potential OrbMol-v2, 3 runs (2 to 15 atoms): 16 to 36 s each on 4 vCPUs (AMD EPYC).", "PBE0-D3(BJ) relaxations and vibrations, in the DFT code, 3 runs (2 to 15 atoms): 7 to 113 s each on 4 vCPUs (AMD EPYC).", "single points in four functionals, with PBE0's charges and bond orders, in the DFT code, 4 runs (2 to 15 atoms): 8 to 90 s each on 4 vCPUs (AMD EPYC).", "CCSD(T) in a triple-zeta basis, and MP2 in a quadruple-zeta one, in the DFT code, 2 runs (15 atoms): 47 to 61 s each on 16 vCPUs (AMD EPYC).", "CCSD(T) in a triple-zeta basis, and MP2 in a quadruple-zeta one, in the DFT code (2 atoms): 4 s on 4 vCPUs (AMD EPYC).", "CCSD(T) in a triple-zeta basis, and MP2 in a quadruple-zeta one, in the DFT code (13 atoms): 26 s on 8 vCPUs (AMD EPYC).", "search for the saddle point, with the learned potential OrbMol-v2 (15 atoms): 151 s on 4 vCPUs (AMD EPYC).", "PBE0-D3(BJ) saddle search and vibrations, in the DFT code (15 atoms): 99 s on 4 vCPUs (AMD EPYC)."]}